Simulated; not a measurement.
{"formula": "BiScIrO6", "space_group": "P-31c", "property": "band gap", "method": {"name": "HSE06, without phonons or spin–orbit coupling", "program": "dft", "known_error": "In our one test on a magnet of a 4d or 5d metal HSE06's gap was about 2 eV wider than the measured one, and in 44 magnetic insulators of 3d metals it missed by 0.7 eV on average."}, "notes": ["Whether the gap is direct is judged in the zone of the magnetic cell, which is twice as large as the crystal's primitive cell and folds its bands.", "Spin–orbit coupling, which is left out, may narrow or close this gap.", "In our tests on 266 insulators with bismuth, it took 0.45 eV off the gap in the median, and up to 1.7.", "HSE06 with spin–orbit coupling isn't set up here for magnets.", "The remaining notes are on the crystal's structure and ground state.", "The magnetic orders were compared without spin–orbit coupling, which is strong on Ir, and can change which is lowest.", "r²SCAN can choose the wrong magnetic order, or give one to a crystal that really has none."], "caution": "Some of these results are doubtful; see the notes after them.", "values": {"band_gap_eV": 0.59, "gap_type": "indirect", "least_direct_gap_eV": 0.65, "band_gap_with_spin_orbit_eV": null}, "structure": {"cell": {"a": 5.291, "c": 9.725}, "sites": [["Bi", "2b", 0, 0, 0], ["Sc", "2c", "1/3", "2/3", 0.25], ["Ir", "2d", "2/3", "1/3", 0.25], ["O", "12i", 0.0223, 0.3736, 0.6384]], "relaxed_in": "r²SCAN", "starting_structure": "a calculated one from the Alexandria database"}, "ground_state": {"method": "r²SCAN", "program": "dft", "energy_above_hull_meV_per_atom": 39, "band_gap_eV": 0.06, "band_gap_with_spin_orbit_eV": 0.0, "magnetic_order": "antiferromagnetic"}, "notes_on_the_results": {"notes": ["HSE06 can hold up moments and open a false gap in a compound of a 4d or 5d metal that is really a metal, as many ruthenates and molybdates are."]}, "run_times": {"this_property": ["HSE06 single point with band energies, 2 runs (36 atoms, 16 k-points, spin-polarised): 96 s (bands at 5 k-points) and 2.3 min (bands at 9 k-points) on 16 vCPUs (AMD EPYC).", "PBEsol+U single point, 6 runs (36 atoms, 6 k-points, spin-polarised): 18 to 20 s each on 4 vCPUs (AMD EPYC), summing to 1.9 min.", "PBEsol+U search for the lowest filling of the orbitals (36 atoms, 6 k-points, spin-polarised, light settings): 41 s on 4 vCPUs (AMD EPYC).", "HSE06 single point with band energies (36 atoms, 16 k-points, bands at 9 k-points, spin-polarised): 14 min on 16 vCPUs (AMD EPYC).", "Together these used 4.8 vCPU-hours."]}}